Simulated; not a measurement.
{"formula": "Sr7Pt3", "space_group": "Pnma", "property": "plasma frequency and Fermi velocity", "method": {"name": "r²SCAN", "program": "The DFT code and BoltzTraP2 26.3.1", "known_error": "In our tests on 28 metals, its plasma frequencies missed the measured ones by 13% in the median and were mostly too high, most of all in the magnets Fe and FeSn, at 1.7 and 2.6 times the measured."}, "notes": ["BoltzTraP2 interpolated the bands from 88 irreducible k-points. The sums over the Fermi surface are at 300 K, without spin–orbit coupling. The plasma frequency is Drude's, unscreened. All electrons are taken to have one mean free path λ, which isn't calculated. Correlations that make electrons heavier are left out."], "values": {"plasma_frequency_eV": 1.57, "rms_fermi_velocity_1e5_m_per_s": 2.62, "resistivity_times_mean_free_path_1e-16_ohm_m2": 56.6, "lowest_plasma_frequency_eV": 1.43, "highest_plasma_frequency_eV": 1.78, "resistivity_times_mean_free_path_along_best_axis_1e-16_ohm_m2": 45.6, "resistivity_times_mean_free_path_along_worst_axis_1e-16_ohm_m2": 66.8}, "structure": {"cell": {"a": 7.981, "b": 24.361, "c": 7.176}, "sites": [["Sr", "4c", 0.1762, 0.25, 0.1497], ["Sr", "8d", 0.0447, 0.618, 0.6572], ["Sr", "8d", 0.1665, 0.5229, 0.1776], ["Sr", "8d", 0.1809, 0.6743, 0.1876], ["Pt", "4c", 0.02, 0.25, 0.5335], ["Pt", "8d", 0.1225, 0.0947, 0.9643]], "relaxed_in": "r²SCAN", "starting_structure": "a measured one from the Crystallography Open Database"}, "ground_state": {"method": "r²SCAN", "program": "dft", "energy_above_hull_meV_per_atom": 0, "magnetic_order": "none"}, "notes_on_the_results": {"notes": ["The plasma frequency is 1.78 eV along a, 1.49 along b and 1.43 along c, with a root mean square of 1.57. On their own k-mesh, these sums have 0.48 states per eV and atom at the Fermi level.", "The resistivity times λ is 45.6 × 10⁻¹⁶ Ω m² along a, 62.1 along c and 66.8 along b, with a harmonic mean of 56.6."]}, "run_times": {"this_property": ["r²SCAN single point with band energies, 5 runs (40 atoms, 40 k-points): from 49 s (bands at 21 k-points) to 8.2 min (bands at 320 k-points) on 16 vCPUs (AMD EPYC), summing to 17 min.", "BoltzTraP2, band interpolation and Boltzmann transport, 3 runs (40 atoms, 16 bands): from 2 s (21 irreducible k-points) to 3 s (88 irreducible k-points) on 4 vCPUs (AMD EPYC), summing to 7 s.", "Together these used 4.5 vCPU-hours."]}}